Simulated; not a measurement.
{"formula": "BaNiGa4", "space_group": "Pmma", "property": "electric field gradients and quadrupole couplings", "method": {"name": "r²SCAN", "program": "dft", "known_error": "In our tests on 74 crystals, 83 quadrupole couplings of various elements lay typically 10% from the measured ones, and within 25% four times in five, though small ones can be far off."}, "notes": ["The gradients are for atoms at rest. Vzz is the tensor's principal value of largest size. A coupling is the size of eQVzz/h, for the isotope's tabulated quadrupole moment Q (Stone, IAEA, INDC(NDS)-0833, 2021). A site's number counts its element's sites in the structure's order."], "caution": "Some of these results are doubtful; see the notes after them.", "values": {"sites": {"Ba": {"Vzz_1e21_V_per_m2": -6.4, "asymmetry": 0.14, "isotope": "137Ba", "quadrupole_coupling_size_MHz": 36.5, "highest_NQR_line_MHz": 18.3}, "Ni": {"Vzz_1e21_V_per_m2": null}, "Ga1": {"Vzz_1e21_V_per_m2": -13.7, "asymmetry": 0.33, "Vzz_axis": "towards a neighbouring Ni", "isotope": "69Ga", "quadrupole_coupling_size_MHz": 56.5, "highest_NQR_line_MHz": 28.7}, "Ga2": {"Vzz_1e21_V_per_m2": 2.44, "asymmetry": 0.87, "Vzz_axis": "along a", "isotope": "69Ga", "quadrupole_coupling_size_MHz": 10.1, "highest_NQR_line_MHz": 5.63}, "Ga3": {"Vzz_1e21_V_per_m2": 5.23, "asymmetry": 0.42, "Vzz_axis": "at 89° to its shortest bond (to Ni)", "isotope": "69Ga", "quadrupole_coupling_size_MHz": 21.6, "highest_NQR_line_MHz": 11.1}}}, "structure": {"cell": {"a": 7.752, "b": 3.98, "c": 7.921}, "sites": [["Ba", "2e", 0.25, 0, 0.4072], ["Ni", "2e", 0.25, 0, 0.8467], ["Ga", "2a", 0, 0, 0], ["Ga", "2f", 0.25, 0.5, 0.0602], ["Ga", "4j", 0.0739, 0.5, 0.748]], "relaxed_in": "r²SCAN", "starting_structure": "a guess, made by putting other elements into a known structure and scaling its cell"}, "ground_state": {"method": "r²SCAN", "program": "dft", "energy_above_hull_meV_per_atom": 71, "magnetic_order": "none"}, "notes_on_the_results": {"notes": ["In 10²¹ V/m², Vzz comes out as +0.59 (asymmetry 0.37) at Ni. That isn't given as a value, since it changes much with the k-points.", "At Ga2, a coarser mesh of k-points changes the gradient by 12%.", "By Löwdin's projections, Ga1's p orbital along the axis of Vzz holds 0.85 electrons, and the two across it 0.62 each on average; Ga2's p orbital along the axis of Vzz holds 0.65 electrons, and the two across it 0.72 each on average; Ga3's p orbital along the axis of Vzz holds 0.64 electrons, and the two across it 0.73 each on average. These counts move charge from anions to cations, so they compare only between sites with like neighbours, and to about 0.03 electron. In our tests such counts followed large changes of a gradient, but not always those of about 10%.", "At Ba, a coarser mesh of k-points may change the gradient by up to a quarter, or by 0.04 × 10²¹ V/m² where it is small.", "Where the asymmetry is near 1, Vzz's sign and axis say little."]}, "run_times": {"this_property": ["r²SCAN single point with electric field gradients, 2 runs (12 atoms): 18 s (400 k-points) and 25 s (784 k-points) on 16 vCPUs (Intel Xeon).", "r²SCAN single point (12 atoms, 400 k-points): 18 s on 16 vCPUs (Intel Xeon).", "Together these used 16 vCPU-minutes."]}}